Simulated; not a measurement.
{"formula": "V5Al3", "space_group": "I4/mmm", "property": "Bader charges", "method": {"name": "r²SCAN, with Bader's analysis of the density", "program": "our DFT code", "known_error": "In our tests on over 100 crystals, our DFT code's and VASP's mean charges of an element differed by 0.01 e in the median, and by about 0.3 e at most, in perchlorates, where our DFT code's match a calculation with all the electrons."}, "notes": ["Sites are numbered by element in the order of the structure's list, and are given only where an element's atoms differ by 0.05 e or more.", "A Bader charge is not an oxidation state: in a salt it's usually smaller, and in an alloy it also counts how the atoms share the space.", "Our own script averages the atoms' charges, and gives any maximum of the density on a bond between two like atoms of a non-metal or metalloid to those atoms.", "Electrons between the atoms, as in an electride, count as an atom's unless the density has a maximum there.", "The remaining notes are on the crystal's structure and ground state.", "r²SCAN can give a metal moments that are too large, or that the real one lacks, and can choose the wrong order."], "structure": {"cell": {"a": 3.697, "c": 16.519}, "sites": [["V", "2a", 0, 0, 0], ["V", "8g", 0, 0.5, 0.1264], ["Al", "2b", 0, 0, 0.5], ["Al", "4e", 0, 0, 0.2492]], "relaxed_in": "r²SCAN", "starting_structure": "a calculated one from the Alexandria database"}, "values": {"mean_charges_e": {"V": 0.16, "Al": -0.27}, "charges_of_unlike_sites_e": {"V1": -0.06, "V2": 0.22, "Al1": -0.2, "Al2": -0.31}, "mean_basin_volumes_Å3": {"V": 13.6, "Al": 14.9}}, "ground_state": {"method": "r²SCAN", "program": "our DFT code", "energy_above_hull_meV_per_atom": 80, "magnetic_order": "antiferromagnetic"}, "run_times": {"this_property": ["Our DFT code, r²SCAN single point with Bader charges (8 atoms, 800 k-points, spin-polarised): 51 s on 16 vCPUs (Intel Xeon)."]}}